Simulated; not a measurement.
{"formula": "Ge3Si2O(PO4)6", "space_group": "P-31c", "property": "Seebeck coefficient against doping and temperature", "of": {"carriers": "electrons"}, "method": {"name": "Boltzmann equation at a constant relaxation time, on r²SCAN's bands with spin–orbit coupling", "program": "The DFT code and BoltzTraP2 26.3.1", "known_error": "In our only tests with gaps over 1 eV in r²SCAN, on three oxides and TiCoSb, whose gaps reach 2.2 eV, it fell short of all 14 measured coefficients, typically by a third. Our checks add no k-points between the lines that a note describes, so a value can occasionally be off by several times what they show, above all where many bands cross near an edge, as in a supercell."}, "notes": ["Each mass is that of one parabolic band with as many electrons and the same conductivity or Seebeck coefficient.", "The values without an axis are for grains of all orientations side by side.", "While one sign of carrier conducts, the coefficient depends on how the relaxation time changes with energy, and not on its length. The second set of values has scattering in proportion to the density of states, which in doped crystals missed measurements by more, nearly always falling short, and sometimes had the wrong sign.", "The highest power factor is sought among the dopings of 10¹⁷ to 10²¹ per cm³ that give the coefficient the carriers' own sign, and leave the Fermi level within 0.5 eV of the gap.", "Doping only moves the Fermi level in the static crystal's bands, which is crude at 10²¹ per cm³. Phonon drag and polarons are left out, and whether the crystal can be so doped or so heated isn't calculated.", "The remaining notes are on the crystal's structure and ground state.", "The gap in r²SCAN is typically 20 to 30% too narrow, by our tests."], "values": {"net_doping_per_cm3": [1e+18, 1e+19, 1e+20, 1e+21], "seebeck_coefficient_microvolt_per_K": {"300 K": [-440, -247, -90, -18], "600 K": [-532, -335, -154, -31], "900 K": [-584, -386, -197, -43]}, "seebeck_coefficient_with_scattering_by_density_of_states_microvolt_per_K": {"300 K": [-393, -202, -58, 6], "600 K": [-480, -284, -108, 10], "900 K": [-529, -332, -145, 6]}, "seebeck_coefficient_by_axis_microvolt_per_K": {"a": {"300 K": [-439, -246, -88, -20], "600 K": [-530, -334, -152, -33], "900 K": [-583, -386, -196, -43]}, "c": {"300 K": [-441, -248, -93, null], "600 K": [-534, -338, -156, null], "900 K": [-585, -388, -198, null]}}, "conductivity_over_relaxation_time_1e18_per_ohm_m_s": {"300 K": [0.042, 0.41, 3.9, 26], "600 K": [0.039, 0.39, 3.8, 25], "900 K": [0.037, 0.37, 3.5, 23]}, "conductivity_over_relaxation_time_by_axis_1e18_per_ohm_m_s": {"a": {"300 K": [0.038, 0.38, 3.6, 25], "600 K": [0.036, 0.36, 3.4, 23], "900 K": [0.033, 0.33, 3.2, 21]}, "c": {"300 K": [0.048, 0.48, 4.6, null], "600 K": [0.046, 0.46, 4.5, null], "900 K": [0.043, 0.43, 4.2, null]}}, "fermi_level_above_the_conduction_band_bottom_eV": {"300 K": [-0.07, 0.0, 0.11, 0.45], "600 K": [-0.19, -0.07, 0.09, 0.44], "900 K": [-0.34, -0.16, 0.05, 0.42]}, "conductivity_mass_in_electron_masses": {"300 K": [0.68, 0.68, 0.72, 1.1], "600 K": [0.71, 0.72, 0.75, 1.1], "900 K": [0.77, 0.77, 0.8, 1.2]}, "seebeck_mass_in_electron_masses": {"300 K": [0.66, 0.66, 0.68, 0.59], "600 K": [0.67, 0.67, 0.68, 0.52], "900 K": [0.67, 0.67, 0.67, 0.48]}, "highest_power_factor_over_relaxation_time_1e10_W_per_m_K2_s": {"300 K": 3.3, "600 K": 9.0, "900 K": 14}, "doping_at_that_power_factor_per_cm3": {"300 K": 5e+19, "600 K": 1e+20, "900 K": 2e+20}, "seebeck_coefficient_at_that_power_factor_microvolt_per_K": {"300 K": -131, "600 K": -141, "900 K": -156}, "gap_of_these_bands_eV": 5.36}, "structure": {"cell": {"a": 7.98, "c": 16.496}, "sites": [["Ge", "2c", "1/3", "2/3", 0.25], ["Ge", "4f", "1/3", "2/3", 0.5241], ["Si", "4e", 0, 0, 0.1531], ["P", "12i", 0.0475, 0.3855, 0.3922], ["O", "2a", 0, 0, 0.25], ["O", "12i", 0.0463, 0.207, 0.8828], ["O", "12i", 0.1155, 0.5405, 0.9105], ["O", "12i", 0.1373, 0.4717, 0.311], ["O", "12i", 0.1988, 0.4445, 0.4592]], "relaxed_in": "r²SCAN", "starting_structure": "a measured one from the Crystallography Open Database"}, "ground_state": {"method": "r²SCAN", "program": "dft", "energy_above_hull_meV_per_atom": 0, "magnetic_order": "none"}, "notes_on_the_results": {"notes": ["The bands have a gap of 5.36 eV, against a gap of 5.36 eV without spin–orbit coupling.", "The sums count the calculated bands' states within 1.2 eV of the band edges, with BoltzTraP2's limit on the Fermi function's argument (fd._FD_XMAX) set to 60. For the second set, our script finds the mean squared velocity at each energy in bins of 0.005 meV, on up to eight randomly shifted k-meshes.", "BoltzTraP2 interpolated the bands from 121 k-points that symmetry leaves distinct, and misses further points near the edges by about 1 meV. The crystal's lattice planes lie up to 16.5 Å apart, so each k-point near a band edge was put on a line of 12 across the zone, at right angles to those planes. As a check, the sums were repeated with lines of half as many, and with a Fourier series that is smoother from one line to the next, each time with other random shifts. That changes the given tables of Seebeck coefficients and conductivities by 3% or less, with a coefficient's size taken as at least 86 μV/K and at most 500. Any that it changes by over 5%, or doesn't give, is null, as is an axis's coefficient wherever its conductivity is. So is any mass or power factor that rests on one, or itself changes by over 10%, or whose best doping isn't settled."]}, "run_times": {"this_property": ["r²SCAN+SOC single point with band energies, 3 runs (72 atoms, 12 k-points): from 94 s (bands at 12 k-points) to 4.4 min (bands at 39 k-points) on 16 vCPUs (Intel Xeon), summing to 7.6 min.", "r²SCAN+SOC single point with band energies (72 atoms, 12 k-points, bands at 88 k-points): 6.4 min on 16 vCPUs (Intel Xeon).", "BoltzTraP2, band interpolation and Boltzmann transport, 3 runs (72 atoms, 34 bands): from 21 s (121 irreducible k-points) to 28 s (88 irreducible k-points) on 4 vCPUs (AMD EPYC), summing to 73 s.", "Together these used 3.8 vCPU-hours."]}}